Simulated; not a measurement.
{"formula": "Pd4AuS", "space_group": "C2/c", "property": "optical response and colour of a metal", "method": {"name": "r²SCAN", "program": "dft", "known_error": "In our tests on 21 metals, its reflectance near 633 nm missed the measured one by 4 percentage points in the median, but by 19 to 28 in copper, TiN and AuAl₂, and in an earlier test by 38 in VN."}, "notes": ["The spectrum is that of independent particles, without local fields or spin–orbit coupling. The free electrons' damping isn't calculated, but taken as 0.1 eV. The transitions between bands are smeared by 0.1 eV, and their lifetimes, which would smooth peaks and dips, are left out.", "A reflectance is a flat surface's at normal incidence, and the colour is that of its mirror reflection in daylight. They and ε are means over polarisations. The film is free-standing and has that mean ε, and the sunlight is AM1.5G. The sphere is far smaller than the wavelength, and a value for a range is a mean over photon energy.", "The lowest plasmon is taken as the first energy at which ε₁ rises through zero with an ε₂ under 2, or under 5 if that zero is sharp."], "values": {"unscreened_plasma_energy_of_free_electrons_eV": 3.67, "least_unscreened_plasma_energy_over_polarisations_eV": 3.54, "polarisation_of_plasmon_and_onset": "none, as they are those of the mean ε", "lowest_plasmon_eV": null, "interband_onset_eV": null, "reflectance_percent": {"450 nm": 52, "550 nm": 56, "633 nm": 56, "650 nm": 56}, "permittivity_at_633_nm": {"ε1": -1.6, "ε2": 22}, "interband_ε2": {"0.5 eV": 59, "0.75 eV": 48, "1 eV": 34, "1.25 eV": 25, "1.5 eV": 23, "2 eV": 21, "3 eV": 13, "5 eV": 6.0}, "plasmonic_quality_−ε1/ε2_at_633_nm": 0.07, "colour_CIELAB": {"L*": 79, "a*": -1, "b*": 4, "C*": 4}, "sunlight_absorbed_by_an_opaque_piece_percent": 41, "daylight_through_a_10_nm_film_percent": 23, "width_of_hyperbolic_range_eV": 0.0, "absorption_of_a_small_sphere_in_water_um2_per_um3": {"400 to 700 nm": 17, "700 to 1350 nm": 5.6}, "mean_interband_ε2_from_800_to_2500_nm": 36}, "structure": {"cell": {"a": 13.448, "b": 5.283, "c": 5.51, "beta": 101.48}, "sites": [["Pd", "8f", 0.0884, 0.086, 0.9376], ["Pd", "8f", 0.1762, 0.3826, 0.6047], ["Au", "4e", 0, 0.401, 0.25], ["S", "4c", 0.25, 0.25, 0]], "relaxed_in": "r²SCAN", "starting_structure": "a calculated one from the Alexandria database"}, "ground_state": {"method": "r²SCAN", "program": "dft", "energy_above_hull_meV_per_atom": 81, "magnetic_order": "none"}, "notes_on_the_results": {"notes": ["The free electrons' plasma energy is 3.67 eV (3.9 at 23° from a, 3.5 at 12° from c and 3.5 along b). The mean ε₁ first rises through zero at 6.36 eV, but with an ε₂ of 3.5 that is too damped to count as a plasmon. With such a loss a zero counts only if its width is under a fifth of its energy, and this one's width is 4.53 eV. The mean ε has no plasmon up to 24 eV.", "The mean ε₂ of the transitions between bands is already over 1 at 0.3 eV, the lowest energy that is looked at, so no onset is given.", "At 633 nm, depending on the polarisation, the reflectance runs from 54 to 59%, a contrast of 4 points by the unrounded values.", "The absorption of a small sphere of it in water has no strong, clear peak between 0.5 and 5 eV, but rises to 81 μm² per μm³ by 5 eV. The sphere's plasmon needs ε₁ near −3.5 and a small ε₂.", "From 6.10 eV to 6.64 eV, ε₁ is negative for one polarisation and positive for another, and that is the widest of several such stretches. But to count as hyperbolic it has to be larger in size than ε₂ in both, and no such range is 0.05 eV wide. Within that stretch it comes nearest at 6.34 eV, where ε is −0.36 + 3.6i nearly perpendicular to the bc plane and 0.36 + 3.5i at 7° from c."]}, "run_times": {"this_property": ["r²SCAN single point with independent-particle optics (12 atoms, 360 k-points, 180-point k-mesh for the optics, 198 bands, k·p interpolation between the k-points): 99 s on 16 vCPUs (Intel Xeon)."]}}